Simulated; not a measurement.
{"formula": "Sr2MgSbO6", "space_group": "Fm-3m", "property": "magnetic moments under pressure", "method": {"name": "r²SCAN, from cells of slightly less and more volume with the shape and atoms relaxed, at 0 K", "program": "dft", "known_error": "In our tests of r²SCAN on three strongly magnetic metals, the net moment's fall with pressure was within 12% of the measured one in two of them, but three times too small in YFe₂, and in 29 crystals whose d ln m/d ln V was 1 or more, another meta-GGA found no magnetic order in half, and typically differed by a factor of two in the rest."}, "notes": ["The values leave out spin–orbit coupling.", "The remaining notes are on the crystal's structure and ground state.", "r²SCAN can give a metal moments that are too large, or that the real one lacks, and can choose the wrong order."], "caution": "The crystal's structure or ground state is in some doubt; see the notes after the results.", "structure": {"cell": {"a": 7.991}, "sites": [["Sr", "8c", 0.25, 0.25, 0.25], ["Mg", "4a", 0, 0, 0], ["Sb", "4b", 0.5, 0.5, 0.5], ["O", "24e", 0.2545, 0, 0]], "relaxed_in": "r²SCAN", "starting_structure": "a calculated one from the Open Quantum Materials Database"}, "values": {"log_moment_slope_with_log_volume": 0.21, "hydrostatic_bulk_modulus_GPa": 131}, "ground_state": {"method": "r²SCAN", "program": "dft", "energy_above_hull_meV_per_atom": 38, "magnetic_order": "ferromagnetic", "kind_of_order_is_decided_in_this_method": false}, "notes_on_the_results": {"notes": ["With 2% less and more volume (steps of 0.02 in ln V), and the shape and atoms relaxed, in the same magnetic order, the pressure changes by +2.74 and −2.50 GPa, which is a bulk modulus of 131 GPa.", "The integral of the spin density's size, which is 0.12 μB per atom, changes by −0.44% when squeezed and by +0.40% when stretched, so d ln m/d ln V is 0.21. The net moment changes by −0.001 and +0.001 μB per formula unit.", "The remaining notes are on the crystal's structure and ground state.", "The magnetic order is undecided, since the lowest states are too close to rank with confidence.", "The crystal's carriers and moments are those of holes in its anions' p bands. A functional without exact exchange spreads such holes too far, and so can a hybrid on the same symmetric structure. A real crystal would probably trap them, on single anions or in bonds between two, and not be a magnetic metal."]}, "run_times": {"this_property": ["r²SCAN relaxation in a fixed cell, 3 runs (10 atoms, 9×9×9 k-mesh, spin-polarised): from 7 s (1 step) to 10 s (3 steps) on 16 vCPUs (AMD EPYC), summing to 26 s."]}}